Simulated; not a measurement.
{"formula": "TiNi3", "space_group": "P6_3/mmc", "property": "the elastic constants, and the bulk, shear and Young's moduli, in a hybrid", "method": {"name": "small strains in a hybrid, starting from the crystal as relaxed in r²SCAN0", "program": "dft", "run_in": "r²SCAN0", "as_run": ["The DFT code strained the relaxed crystal in r²SCAN0. Its stresses are corrected for a coarse k-mesh by runs of r²SCAN. r²SCAN has next to no gap there, so that correction is rough. With unscreened exchange a metal's shear constants may be further off."], "in_general": "The crystal is strained slightly along each independent direction, in the hybrid that relaxed it and its own magnetic order. Each cell's atoms are relaxed on a coarse k-mesh, and r²SCAN's change of stress on a fine one corrects for that, except in a magnetic or correlated insulator, or where a strain nearly closes r²SCAN's gap. The moduli are Hill's means at 0 K. The DFT code relaxes the crystal and each strained cell's atoms, and gives the stresses. Our own scripts combine them and fit the constants.", "caveats": ["Those differ slightly, which adds to the error of any difference between the runs, and can by itself fail a check."]}, "caution": "Some of these results are doubtful; see the notes after them.", "structure": {"cell": {"a": 5.004, "c": 8.186}, "sites": [["Ti", "2a", 0, 0, 0], ["Ti", "2c", "1/3", "2/3", 0.25], ["Ni", "6g", 0.5, 0, 0], ["Ni", "6h", 0.8284, 0.6568, 0.25]], "relaxed_in": "r²SCAN0", "starting_structure": "a measured one from the Crystallography Open Database"}, "values": {"bulk_modulus_in_GPa": 230, "shear_modulus_in_GPa": 114, "Young's_modulus_in_GPa": 295}, "notes_on_the_results": {"notes": ["The DFT code strained the relaxed crystal in r²SCAN0. Its stresses are corrected for a coarse k-mesh by runs of r²SCAN. r²SCAN has next to no gap there, so that correction is rough. With unscreened exchange a metal's shear constants may be further off.", "Elastic constants in GPa (atoms relaxed under strains of about 2%, x along a and y in the plane of a and b): C₁₁ = 398, C₁₂ = 157, C₁₃ = 138, C₃₃ = 410, C₄₄ = 99.3.", "A polycrystal, by Hill's mean: bulk modulus 230 GPa, shear modulus 114 GPa, Young's modulus 295 GPa, Poisson's ratio 0.29.", "With 48 k-points on the coarse mesh in place of 32, the bulk and shear moduli are 230 and 118 GPa, and single strains' stiffnesses move by up to 7%.", "Held at the hybrid's lattice and not its own, and with its atoms relaxed, r²SCAN gives a bulk modulus of 240 GPa and a shear modulus of 116 GPa."], "on_the_method": {"caveats": ["With 48 k-points on the coarse mesh in place of 32, the bulk and shear moduli are 230 and 118 GPa, and single strains' stiffnesses move by up to 7%."]}}, "run_times": {"this_calculation": ["r²SCAN relaxation in a fixed cell for the elastic constants, 5 runs (16 atoms, 1,008 k-points): from 48 s (3 steps) to 3.5 min (4 steps) on 16 vCPUs, summing to 9.7 min.", "r²SCAN0 relaxation in a fixed cell for the elastic constants, 4 runs (16 atoms, 32 k-points): from 2.4 min (3 steps) to 4.5 min (4 steps) on 16 vCPUs (AMD EPYC), summing to 12 min.", "r²SCAN single point for the elastic constants, 8 runs (16 atoms): from 5 s (32 k-points) to 9 s (48 k-points) on 4 vCPUs (Intel Xeon), summing to 55 s.", "r²SCAN single point for the elastic constants, 4 runs (16 atoms, 1,008 k-points): 11 to 56 s each on 16 vCPUs, summing to 2.1 min.", "r²SCAN0 single point for the elastic constants, 4 runs (16 atoms, 48 k-points): 1.9 to 2.4 min each on 16 vCPUs, summing to 8.6 min.", "Together these used 8.7 vCPU-hours."]}}